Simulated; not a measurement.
{"formula": "Ta2RhAu", "space_group": "P4mm", "property": "plasma frequency and Fermi velocity", "method": {"name": "r²SCAN", "program": "The DFT code and BoltzTraP2 26.3.1", "known_error": "In our tests on 28 metals, its plasma frequencies missed the measured ones by 13% in the median and were mostly too high, most of all in the magnets Fe and FeSn, at 1.7 and 2.6 times the measured."}, "notes": ["BoltzTraP2 interpolated the bands from 671 irreducible k-points. The sums over the Fermi surface are at 300 K, without spin–orbit coupling. The plasma frequency is Drude's, unscreened. All electrons are taken to have one mean free path λ, which isn't calculated. Correlations that make electrons heavier are left out."], "structure": {"cell": {"a": 3.299, "c": 6.147}, "sites": [["Ta", "1a", 0, 0, 0], ["Ta", "1b", 0.5, 0.5, 0.2856], ["Rh", "1a", 0, 0, 0.4922], ["Au", "1b", 0.5, 0.5, 0.7596]], "relaxed_in": "r²SCAN", "starting_structure": "a calculated one from the Alexandria database"}, "values": {"plasma_frequency_eV": 4.25, "rms_fermi_velocity_1e5_m_per_s": 4.74, "resistivity_times_mean_free_path_1e-16_ohm_m2": 13.6, "lowest_plasma_frequency_eV": 2.63, "highest_plasma_frequency_eV": 4.86, "resistivity_times_mean_free_path_along_best_axis_1e-16_ohm_m2": 10.5, "resistivity_times_mean_free_path_along_worst_axis_1e-16_ohm_m2": 34.7}, "ground_state": {"method": "r²SCAN", "program": "dft", "energy_above_hull_meV_per_atom": 26, "magnetic_order": "none"}, "notes_on_the_results": {"notes": ["The plasma frequency is 4.86 eV in the ab plane and 2.63 along c, with a root mean square of 4.25. On their own k-mesh, these sums have 0.51 states per eV and atom at the Fermi level.", "The resistivity times λ is 10.5 × 10⁻¹⁶ Ω m² in the ab plane and 34.7 along c, with a harmonic mean of 13.6."]}, "run_times": {"this_property": ["r²SCAN single point with band energies, 5 runs (4 atoms, 648 k-points): from 13 s (bands at 108 k-points) to 24 s (bands at 671 k-points) on 4 vCPUs (AMD EPYC), summing to 88 s.", "BoltzTraP2, band interpolation and Boltzmann transport, 3 runs (4 atoms, 3 bands): from 4 s (108 irreducible k-points) to 7 s (671 irreducible k-points) on 4 vCPUs (AMD EPYC), summing to 16 s.", "Together these used 6.9 vCPU-minutes."]}}